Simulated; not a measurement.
{"formula": "BaCaCuSi3", "space_group": "Fmmm", "property": "relaxed structure and formation energy", "method": {"name": "r²SCAN", "program": "dft", "known_error": "On alloys and other crystals with few anions or none in our tests, it missed measured formation enthalpies by 0.05 eV per atom and volumes by 1.5% on average. Its competing phases and elements may have used any of our builds. Put on one zero, their energies agreed within 0.13 meV per atom in nine of ten, but about one magnetic run in fifty ended in another state."}, "notes": ["A learned potential took the relaxation's first steps, and DFT finished it. No distortion of lower symmetry was looked for, except any that an order of spins or orbitals brings, so the crystal may be unstable against one.", "The hull is built from a list of measured and predicted phases of these elements, in the same method. Most of those were relaxed by a learned potential and then loosely by DFT, which in a few left the potential's cell as it was.", "In our tests the cohesive energies of 22 transition metals missed by 0.4 eV per atom on average, and a compound carries its elements' errors in proportion.", "The states at the Fermi level are averaged over about 0.1 eV.", "A label such as Si1 counts that element's sites, in the structure's order.", "The formation energy is relative to bcc Ba, fcc Ca, fcc Cu and diamond Si.", "Our list of phases has no other structure of this formula, so none was compared."], "structure": {"cell": {"a": 8.159, "b": 9.39, "c": 14.376}, "sites": [["Ba", "8f", 0.25, 0.25, 0.25], ["Ca", "8h", 0, 0.2416, 0], ["Cu", "8i", 0, 0, 0.3354], ["Si", "8i", 0, 0, 0.1616], ["Si", "16n", 0.2441, 0, 0.419]], "relaxed_in": "r²SCAN", "before_relaxation": {"source": "a calculated one from the Open Quantum Materials Database", "space_group": "Fmmm", "cell": {"a": 8.211, "b": 9.353, "c": 14.427}, "sites": [["Ba", "8f", 0.25, 0.25, 0.25], ["Ca", "8h", 0, 0.2422, 0], ["Cu", "8i", 0, 0, 0.3363], ["Si", "8i", 0, 0, 0.1619], ["Si", "16n", 0.2458, 0, 0.4191]]}}, "values": {"formation_energy_eV_per_atom": -0.484, "energy_above_hull_meV_per_atom": 49, "cohesive_energy_eV_per_atom": 4.15, "band_gap_eV": 0.0, "states_at_fermi_level_per_eV_per_atom": 0.17, "unenhanced_sommerfeld_coefficient_mJ_per_K2_per_mol_of_atoms": 0.39, "density_g_per_cm3": 3.92, "volume_Å3_per_atom": 22.94, "magnetic_order": "none", "dimensions_of_bonding": 3, "is_polar": false, "nearest_neighbours_Å": {"Cu–Si": 2.33, "Si–Si": 2.33, "Ca–Si": 3.25, "Ba–Cu": 3.34}, "neighbours": {"Ba": "4 Cu at 3.34 Å, 8 Si (4 at 3.36 and 4 at 3.38 Å) and 2 Ba at 4.08 Å", "Ca": "10 Si (2 at 3.25, 4 at 3.30 and 4 at 3.35 Å) and 2 Cu at 3.39 Å", "Cu": "3 Si (2 at 2.33 and 1 at 2.50 Å), 4 Ba at 3.34 Å and 2 Ca at 3.39 Å", "Si1": "2 Si at 2.39 Å, 1 Cu at 2.50 Å, 2 Ca at 3.25 Å and 4 Ba at 3.36 Å", "Si2": "1 Cu at 2.33 Å, 2 Si at 2.33 and 2.39 Å, 4 Ca (2 at 3.30 and 2 at 3.35 Å) and 2 Ba at 3.38 Å"}, "lowest_mixture_of_other_formulas": [{"formula": "Ba2CuSi3", "space_group": "Fddd", "share_of_atoms": 0.5, "formation_energy_eV_per_atom": -0.499, "structure_is_by_analogy": true}, {"formula": "Ca2CuSi3", "space_group": "Fmmm", "share_of_atoms": 0.5, "formation_energy_eV_per_atom": -0.568, "structure_is_by_analogy": true}], "energy_above_that_mixture_meV_per_atom": 49}, "notes_on_the_results": {"notes": ["No moments survive from a start with parallel spins.", "It has no gap, as the valence and conduction bands overlap, by at least 0.54 eV."]}, "run_times": {"relaxation_and_ground_state": ["The learned potential PET-MAD, first guess at the structure, which DFT may not use (12 atoms): 13 s on 4 vCPUs (AMD EPYC).", "r²SCAN single point, 3 runs (12 atoms): from 17 s (45 k-points, spin-polarised) to 35 s (128 k-points, spin-polarised, light settings) on 4 vCPUs, summing to 74 s.", "r²SCAN single point (12 atoms, 360 k-points): 14 s on 16 vCPUs (Intel Xeon).", "r²SCAN relaxation (12 atoms, 144 k-points, 5 steps): 7 s on 16 vCPUs (AMD EPYC).", "r²SCAN single point with band energies, 2 runs (12 atoms, 189 k-points): 23 s (bands at 500 k-points) and 24 s (bands at 136 k-points) on 16 vCPUs.", "r²SCAN single point with band energies, 2 runs (12 atoms, 189 k-points): 17 s (bands at 15 k-points) and 38 s (bands at 17 k-points) on 4 vCPUs.", "Together these used 28 vCPU-minutes."]}}